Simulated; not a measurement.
{"formula": "K3Al2Bi3", "space_group": "Cmcm", "property": "effective masses", "method": {"name": "r²SCAN+rVV10 without spin–orbit coupling or phonons, as the bare bands' conductivity masses, averaged over each edge's carriers at 300 K", "program": "The DFT code and BoltzTraP2 26.3.1", "known_error": "Without spin–orbit coupling, masses in compounds of Tl, Pb, Bi, Po or At can be far off, and in our tests on two lead chalcogenides were about four times the measured ones or more."}, "notes": ["A carrier's mass is the harmonic mean over directions.", "The distance to the next band is the least at one k-point, among the states within 0.1 eV of the edge.", "Spin–orbit coupling on its heavy atoms can change the masses markedly.", "Coordinates of k are in the reciprocal axes of the conventional cell.", "The remaining notes are on the crystal's structure and ground state.", "The ground state's two gaps alone don't show whether spin–orbit coupling has inverted the bands.", "Without spin–orbit coupling, the gap in r²SCAN+rVV10 of a compound of Pb, Bi or Po can be far wider than the real one, as it is in PbTe and Bi₂Te₃.", "With spin–orbit coupling a gap in r²SCAN+rVV10 is usually too narrow, unless the bands are inverted, so it needn't be nearer the real one than the gap without."], "caution": "Some of these results are doubtful; see the notes after them.", "structure": {"cell": {"a": 21.192, "b": 7.866, "c": 6.866}, "sites": [["K", "4c", 0, 0.1468, 0.25], ["K", "8g", 0.1774, 0.8221, 0.25], ["Al", "8e", 0.4177, 0, 0], ["Bi", "4c", 0, 0.6974, 0.25], ["Bi", "8g", 0.1532, 0.3071, 0.25]], "relaxed_in": "r²SCAN+rVV10", "starting_structure": "a guess, made by putting other elements into another crystal's structure, and relaxing or resizing it with learned potentials"}, "values": {"electron_mass_mₑ": 0.48, "electron_masses_by_direction_mₑ": {"along c": 0.28, "along a": 0.46, "along b": 2.1}, "electron_density_of_states_mass_mₑ": 0.59, "effective_density_of_conduction_states_at_300_K_per_cm3": 1.1e+19, "conduction_bottom_at": "zone-boundary point k = (1, 0, 0)", "distance_to_the_next_conduction_band_eV": 0.88, "hole_mass_mₑ": 0.54, "hole_masses_by_direction_mₑ": {"along c": 0.25, "along b": 0.97, "along a": 1.7}, "hole_density_of_states_mass_mₑ": 0.66, "effective_density_of_valence_states_at_300_K_per_cm3": 1.3e+19, "valence_top_at": "zone-boundary point k = (1, 0, 0)", "distance_to_the_next_valence_band_eV": 0.26}, "ground_state": {"method": "r²SCAN+rVV10", "program": "dft", "energy_above_hull_meV_per_atom": 0, "magnetic_order": "none"}, "notes_on_the_results": {"notes": ["Spin–orbit coupling may invert these bands, which would make these masses false.", "With spin–orbit coupling the valence top is at Γ, so the holes' masses may differ from these.", "The remaining notes are on the crystal's structure and ground state.", "The crystal's relaxation began in space group P2_1/m with 16 atoms in the primitive cell, and ended within 0.03 Å of the higher symmetry of space group Cmcm.", "Learned potentials relaxed some other structures of this formula and put them higher, and DFT didn't calculate them, so one may still be lower."]}, "run_times": {"this_property": ["r²SCAN+rVV10 single point with band energies, 6 runs (16 atoms, 48 k-points): from 7 s (bands at 33 k-points) to 39 s (bands at 320 k-points) on 16 vCPUs, summing to 2.1 min.", "BoltzTraP2, band interpolation and Boltzmann transport (16 atoms, 5 bands, 728 irreducible k-points): 19 s on 4 vCPUs (AMD EPYC).", "Together these used 36 vCPU-minutes."]}}